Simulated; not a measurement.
{"formula": "V4GeC2As", "space_group": "P-6m2", "property": "surface energy and work function", "of": {"face": "(1 0 -1 0)", "terminations": ["Ge (out of V2Ge), with 2 V (out of V2As) at 0.88 Å and 2 C at 1.76 Å beneath it as cut", "As (out of V2As), with 2 V (out of V2Ge) at 0.88 Å and 2 C at 1.76 Å beneath it as cut"]}, "method": {"name": "r²SCAN on a slab", "program": "dft", "known_error": "In our r²SCAN tests, work functions were 0.2 eV too low on average and up to 0.7 (37 faces of 16 crystals), and five elements' mean surface energies within 21% of measurement; compounds' are untested."}, "notes": ["The surface stress is rough: in our test on one face of a metal, it went from 0.8 to 1.9 N/m with the mesh and the thickness.", "The cut isn't flat, but goes round some atoms.", "The cut breaks 33.7 V–V (2.74 to 3.05 Å), 11.2 V–C (2.04 to 2.06 Å), 5.6 V–As (2.52 Å) and 5.6 V–Ge (2.61 Å) bonds per nm², for the two new faces together.", "The slab's two sides differ, so its energy and stress are their means, and any pair of numbers is in the order of the terminations.", "The slab is bare and stoichiometric. A learned potential (PET-OMat) chose its cut and starting positions, from which r²SCAN relaxed it, with its middle held. A reconstruction may have been missed, and no other thickness was tried."], "values": {"mean_surface_energy_J_per_m2": 1.79, "work_function_eV": [4.02, 4.63], "mean_tensile_surface_stress_averaged_over_directions_N_per_m": 3.0, "outer_atoms_move_out_from_slab_middle_A": [{"Ge": -0.14}, {"As": 0.28}]}, "structure": {"cell": {"a": 3.054, "c": 11.658}, "sites": [["V", "2g", 0, 0, 0.3454], ["V", "2h", "1/3", "2/3", 0.1656], ["Ge", "1a", 0, 0, 0], ["C", "2i", "2/3", "1/3", 0.2541], ["As", "1d", "1/3", "2/3", 0.5]], "relaxed_in": "r²SCAN", "starting_structure": "a calculated one from the Open Quantum Materials Database", "slab": {"atoms": 32, "thickness_A": 10.6, "surface_cell": {"a": 3.05, "b": 11.66, "gamma": 90.0}}}, "ground_state": {"method": "r²SCAN", "program": "dft", "energy_above_hull_meV_per_atom": 22, "magnetic_order": "none"}, "run_times": {"this_property": ["The learned potential PET-OMat, first guess at the structure, which DFT may not use (8 atoms): 11 s on 4 vCPUs (AMD EPYC).", "The learned potential PET-OMat, screening and relaxations of candidate slabs, 3 runs (at most 112 atoms): from 61 s (1 face) to 3.1 min (13 faces) on 16 vCPUs, summing to 5.3 min.", "r²SCAN relaxation in a fixed cell (8 atoms, 144 k-points, cell with vacuum, 4 steps): 14 s on 4 vCPUs (Intel Xeon).", "r²SCAN relaxation in a fixed cell, 3 runs (cell with vacuum): from 27 s (16 atoms, 84 k-points, 4 steps) to 1.9 min (32 atoms, 36 k-points, 6 steps) on 16 vCPUs, summing to 2.9 min.", "r²SCAN single point, 4 runs (8 atoms): from 19 s (324 k-points, cell with vacuum) to 2.3 min (2,340 k-points) on 4 vCPUs (Intel Xeon), summing to 4.8 min.", "r²SCAN single point, 4 runs: from 22 s to 1.8 min (both of those: 32 atoms, 90 k-points, cell with vacuum) on 16 vCPUs, summing to 3.2 min.", "Together these used 3.4 vCPU-hours.", "These runs were for 4 cuts of its faces together."]}}